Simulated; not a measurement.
{"fragment": "Al(CH3)Cl2", "formula": "AlCH3Cl2", "face": "Rh(100)", "about": "Part of a network of reactions for the thermal atomic layer deposition of Rh on itself. The slab was cut from the crystal at rev-vdW-DF2's lattice (a = 3.811 Å), and is 7.6 Å thick, with its lowest 60% of atoms held. In rev-vdW-DF2 its surface energy is 14% above that of the lowest face that was tried, (111). In rev-vdW-DF2's tests of this slab with Cl, CO and an adatom, a finer k-mesh than the energies' moved an energy of adsorption by up to 0.01 eV (0.6%), a wider cell (where the site was the same) by 0.007 eV (0.4%), and more held layers by 0.02 eV (1.1%), where the percentages are of those energies' mean size.", "method": "Plane-wave PAW DFT. rev-vdW-DF2 made the structures and vibrations, from starts that learned potentials proposed, and r²SCAN+rVV10, optB88-vdW and RPBE are single points on those structures. optB88-vdW is close kin to rev-vdW-DF2, so their agreement shows little, and RPBE has no dispersion, so it binds large fragments too weakly. A star marks what is adsorbed. Each fragment is alone in its cell on a clean face, where a film that grows is crowded and rough. Energies are electronic, with no zero-point energy unless they say so. The slab is Rh80, with its lowest 48 atoms held, in a cell of 1.16 nm² by 25 Å, with a dipole correction. Its k-mesh is 2×2 shifted for structures and 3×3 for energies, which are extrapolated from a Gaussian smearing of 0.2 eV. Each energy had a search for lower electronic states. rev-vdW-DF2's also tested for a magnet, and the other methods have spin only where it found one. Free molecules and solids were relaxed in rev-vdW-DF2 too, in cells and meshes of their own, and each method has one cutoff for them and the slab. Atoms count as bonded within 1.22 times the sum of their covalent radii plus 0.1 Å, and hollows of different stacking aren't told apart. Wavenumbers are with the slab held still, so by the reduced mass the stretch of a bond to one of its atoms is too low, by up to about half where that atom is much the lighter.", "search": "The learned potential PET-MAD relaxed 112 starts, which were made by docking it at random sites. It then tried 64 changes to the lowest. Another learned potential relaxed 144 more starts. DFT relaxed 5 of the proposed structures.", "known_errors": ["Against 9 binding energies of H, O and small molecules on Ru, Rh and Ir, derived from measurements, the mean absolute error was 0.33 eV (29% of the mean size) in rev-vdW-DF2, 0.49 (43%) in r²SCAN+rVV10, 0.33 (29%) in optB88-vdW and 0.29 (25%) in RPBE. In rev-vdW-DF2, all of them were too strong. RPBE's error is mostly that of NH₃ and two alkanes, which it binds too weakly or not at all. In rev-vdW-DF2, 7 differences between them of over 0.2 eV (0.61 on average) were 25% off, and 100% had the right sign. So rev-vdW-DF2 missed our pass mark (0.2 eV and 25%, with differences under 50% off and 85% right in sign). Trends between faces are barely tested. No measured case had a halogen, a precursor or a large ligand, or was on Mo or a compound.", "In all 26 whole reactions that were checked against tabulated enthalpies (of metal halides, carbonyls and RuO₄), all four methods put the way from the gaseous precursor to the film too far uphill, by a mean 1.6 to 1.9 eV a molecule (47% to 57% of the mean size). Their spread doesn't show this error, and how it's shared among the steps is unknown.", "A random 75 early fragments were searched again, about three times as hard and from another seed. In rev-vdW-DF2 that found a state over 0.1 eV lower (3% of a mean formation energy) in 6 of them, by at most 0.8 eV. The larger ones among them had had about 50 to 65 starts on PET-MAD, where later ones have 112."], "first_starts_that_became_something_else_on_PET-MAD": {"Al(CH3)* + 2 Cl*": 30, "AlCl2* + CH3*": 14, "AlCl* + CH3* + Cl*": 3, "Al(CH3)Cl* + Cl*": 1}, "adsorption_energy_eV": {"reaction": "Al(CH3)Cl2(g) → Al(CH3)Cl2*", "rev-vdW-DF2": -2.34, "r²SCAN+rVV10": -2.74, "optB88-vdW": -2.33, "RPBE": -1.09, "range": "1.65 eV, 78% of their mean size (0.41 eV without RPBE)", "signs": "agree"}, "formation_energy_eV": {"reaction": "Al(solid) + CH4(g) + 2 HCl(g) → Al(CH3)Cl2* + 1.5 H2(g)", "rev-vdW-DF2": -3.87, "r²SCAN+rVV10": -4.28, "optB88-vdW": -4.11, "RPBE": -2.51, "range": "1.77 eV, 48% of their mean size (0.41 eV without RPBE)", "signs": "agree"}, "desorption": {"about": "Whole, by detailed balance with an ideal gas, assuming that every collision sticks with no barrier, on 15 sites a nm². It may react sooner. The adsorbate's atoms vibrate harmonically on a rigid slab, with imaginary modes and those under 50 cm⁻¹ raised to that, which understates the entropy of what is loosely bound.", "°C": [200, 300, 400], "rev-vdW-DF2_zero_point_change_on_adsorbing_eV": 0.01, "free_energy_of_adsorption_at_10_Pa_eV": {"rev-vdW-DF2": [-1.02, -0.76, -0.5], "r²SCAN+rVV10": [-1.42, -1.16, -0.9], "optB88-vdW": [-1.01, -0.75, -0.49], "RPBE": [0.23, 0.49, 0.75]}, "log10_rate_constant_per_s": {"rev-vdW-DF2": [-7.0, -2.8, 0.0], "r²SCAN+rVV10": [-11.3, -6.4, -2.9], "optB88-vdW": [-6.9, -2.8, 0.1], "RPBE": [6.3, 8.1, 9.4], "range": [17.6, 14.5, 12.3], "range_without_RPBE": [4.4, 3.6, 3.0]}}, "in_rev-vdW-DF2": {"bonded": "Al to 3 Rh; Cl to 2 Rh; Cl to 1 Rh", "bonds_to_the_slab_Å": {"Al1–Rh(s)": [2.44, 2.83, 3.12], "Cl6–Rh(s)": [2.5, 2.5], "Cl7–Rh(s)": [2.43]}, "own_bonds_Å": {"Al1–C2": 1.96, "C2–H3": 1.1, "C2–H4": 1.1, "C2–H5": 1.1, "Al1–Cl6": 2.36, "Al1–Cl7": 2.29}, "bader_charge_e": 0.23, "bader_charges_e": {"Al1": 2.16, "C2": -0.7, "H3": 0.01, "H4": 0.01, "H5": 0.01, "Cl6": -0.61, "Cl7": -0.65}, "work_function_eV": {"clean": 5.37, "with_it": 5.22}, "d_band_centre_of_the_bonded_atoms_when_clean_eV": -1.69, "largest_move_of_a_slab_atom_Å": 0.1, "wavenumbers_cm-1": "34 45 76 97 106 119 134 174 190 237 273 323 623 654 662 1162 1392 1399 2939 3020 3024", "poses_and_their_eV_above_it_on_the_structures_mesh": [["Al to 3 Rh; Cl to 2 Rh; Cl to 1 Rh", 0.0], ["Al to 4 Rh; C to 1 Rh; Cl to 1 Rh (×2)", 0.04], ["Al to 4 Rh; Cl to 1 Rh (×2)", 0.08]], "structure_Å": "Al1 0.00 0.00 2.18; C2 -1.06 -0.32 3.79; H3 -2.02 0.22 3.73; H4 -0.53 0.02 4.69; H5 -1.28 -1.39 3.90; Cl6 0.49 2.31 2.12; Cl7 2.13 -0.77 2.49; Rh(s) -0.87 -0.58 -0.03; Rh(s) -0.92 2.11 0.07; Rh(s) 1.82 -0.59 0.09; Rh(s) 1.89 2.15 0.06"}, "doubts": ["Some of these results are doubtful; see the notes after them."], "notes_on_the_results": {"doubts": ["In DFT 2 of its 5 starts didn't stay whole, and the lowest of those became Al(CH3)* + 2 Cl*, so this minimum may be a high and short-lived one, whose energy is no guide to how strongly the face binds it."]}, "run_times": ["a search for a fragment's poses with the learned potential PET-MAD (87 atoms): 594 s on 16 vCPUs (Intel Xeon).", "relaxations with a learned potential, and not DFT (87 atoms): 25 s on one shared H100.", "rev-vdW-DF2 relaxation of a slab, 6 runs (80 to 87 atoms): 67 to 637 s each on 16 vCPUs (AMD EPYC, Intel Xeon).", "rev-vdW-DF2 single point on a slab, with a search for lower electronic states, 4 runs (80 to 87 atoms): 36 to 1,455 s each on 16 vCPUs (AMD EPYC, Intel Xeon).", "r²SCAN+rVV10 single point on a slab, with a search for lower electronic states, 2 runs (80 to 87 atoms): 157 to 470 s each on 16 vCPUs (AMD EPYC, Intel Xeon).", "optB88-vdW single point on a slab, with a search for lower electronic states, 2 runs (80 to 87 atoms): 91 to 129 s each on 16 vCPUs (AMD EPYC, Intel Xeon).", "RPBE single point on a slab, with a search for lower electronic states, 2 runs (80 to 87 atoms): 57 to 153 s each on 16 vCPUs (AMD EPYC, Intel Xeon).", "rev-vdW-DF2 force constants of an adsorbate by finite differences in the DFT code, 2 runs (87 atoms): 557 to 616 s each on 16 vCPUs (AMD EPYC, Intel Xeon)."]}